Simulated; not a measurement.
{"formula": "CaCoSi", "space_group": "P4/nmm", "property": "pair of antisites", "of": {"defect": "Co and Si on each other's sites", "charge": 0}, "method": {"name": "r²SCAN+rVV10 supercell, relaxed in a fixed cell", "program": "dft", "known_error": "It wasn't checked against measurement; in our tests larger cells changed it by up to 0.52 eV, and may change it by more where the two atoms aren't neighbours or leave their sites."}, "notes": ["Two nearby atoms of unlike elements, from among Ca, Co and Si, were exchanged in a supercell of 48 atoms that repeats every 10.8 Å, and all atoms were relaxed in the fixed cell.", "The remaining notes are on the crystal's structure and ground state.", "r²SCAN puts the magnetic metals Cr, Fe and Co too low in energy beside many of their compounds, so one that has been made can seem unstable, most of all where that element is among its competing phases."], "values": {"energy_to_exchange_two_nearby_atoms_eV": 2.87}, "structure": {"origin_choice": 2, "cell": {"a": 3.861, "c": 7.549}, "sites": [["Ca", "2c", 0.25, 0.25, 0.3159], ["Co", "2a", 0.75, 0.25, 0], ["Si", "2c", 0.25, 0.25, 0.845]], "relaxed_in": "r²SCAN+rVV10", "starting_structure": "a calculated one from the Materials Project"}, "ground_state": {"method": "r²SCAN+rVV10", "program": "dft", "energy_above_hull_meV_per_atom": 19, "magnetic_order": "none"}, "notes_on_the_results": {"notes": ["The cheapest pair is Co–Si (2.26 Å), whose exchange takes 2.87 eV.", "The mean distance to the atoms that were nearest to each site goes from 2.26 to 2.39 Å with Si on Co's site (1 Co and 3 Si) and from 2.26 to 2.29 Å with Co on Si's site (1 Si and 3 Co).", "The exchanged atoms' moments: Co +1.8 μB, against +0.0 on its own site. Each is counted in a sphere whose size follows the atom's shortest bond, so part of a change can come from that. It has a moment of 4.26 μB.", "A learned potential (PET-OMat) gave DFT its first guess, and found no other low minimum by pushing the atoms around this pair, leaving aside any in which it goes back. Further pairs were relaxed only with that potential, which puts Ca–Si (2.99 Å) and Ca–Co (3.07 Å) higher, though it can misrank them."]}, "run_times": {"this_property": ["The learned potential PET-OMat, relaxations of a supercell with an antisite pair (48 atoms, 3 defect positions): 33 s on 16 vCPUs (AMD EPYC).", "r²SCAN+rVV10 relaxation in a fixed cell, 3 runs (48 atoms, 16 k-points): from 29 s (4 steps) to 2.2 min (spin-polarised, 5 steps) on 16 vCPUs (AMD EPYC), summing to 3.3 min.", "r²SCAN+rVV10 single point, 3 runs (48 atoms, spin-polarised): from 77 s (16 k-points) to 9.6 min (192 k-points) on 16 vCPUs (AMD EPYC), summing to 13 min.", "r²SCAN+rVV10 single point, 2 runs (6 atoms): 4 s (128 k-points) and 17 s (1,536 k-points) on 4 vCPUs (AMD EPYC).", "Together these used 4.5 vCPU-hours.", "Its runs, timed or not, include those on the perfect crystal."]}}